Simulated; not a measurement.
{"formula": "CdTe", "space_group": "Pbca", "property": "refractive index and optical absorption", "method": {"name": "r²SCAN+rVV10 by independent particles, moved to HSE06's gap, without excitons, local fields, phonons or spin–orbit coupling", "program": "dft", "known_error": "In our tests on 54 crystals with direct gaps over 1.2 eV, it missed the refractive index measured below the gap by 3% on average, while Abbe numbers were about a quarter too high, and absorption near the edge was often only half the measured."}, "notes": ["If p, d or f levels of Te form a band edge, spin–orbit coupling mixes them, which can shrink the spread between polarisations.", "The onsets share the error of HSE06's gap. In our tests on 150 semiconductors to which it gave 1 to 4 eV, HSE06 missed the measured gap by 0.3 eV on average, and was up to about 1 eV too narrow in ionic ones.", "The remaining notes are on the crystal's structure and ground state.", "The gap in r²SCAN+rVV10 is typically 20 to 30% too narrow, by our tests.", "With spin–orbit coupling a gap in r²SCAN+rVV10 is usually too narrow, so it needn't be nearer the real one than the gap without."], "caution": "Some of these results are doubtful; see the notes after them.", "values": {"refractive_index_at_long_wavelengths": 2.68, "electronic_permittivity": 7.17, "refractive_index_at_589_nm": 3.04, "refractive_index_at_589_nm_by_polarisation": {"along a": 2.96, "along b": 3.08, "along c": 3.09}, "birefringence_at_long_wavelengths": 0.04, "birefringence_at_589_nm": 0.137, "abbe_number": null, "onset_of_direct_absorption_at_1_per_μm_eV": 1.81, "onset_above_band_gap_eV": 0.14, "onset_of_direct_absorption_at_10_per_μm_eV": 2.77, "direct_absorption_at_589_nm_per_μm": 4.0, "efficiency_of_an_ideal_solar_cell_0.5_μm_thick_by_direct_absorption_percent": 25.6}, "measured": ["Measured on CdTe (zincblende, F-43m): electronic permittivity 7.25.", "Measured on CdTe (zincblende, F-43m): electronic permittivity 7.1 (300 K).", "Measured on CdTe (sphalerite, F-43m): electronic permittivity 7.21.", "Measured on CdTe (F-43m): refractive index 2.67 (below the gap).", "Measured on CdTe (F-43m): refractive index 2.69 (at 5000 nm).", "Measured on CdTe (F-43m): refractive index 2.6 (at 10000 nm).", "Measured on CdTe (zincblende, F-43m): refractive index 2.75 (at 1400 nm, 300 K).", "Measured on CdTe (F-43m): refractive index 2.6724 (at 10000 nm, 300 K).", "Measured on CdTe (F-43m): refractive index 2.75 (below the absorption edge).", "Measured on CdTe (F-43m): refractive index 2.84 (single crystal, infrared).", "Measured on CdTe (F-43m): refractive index 2.84 (at 1000 nm, 295 K)."], "structure": {"cell": {"a": 7.457, "b": 9.332, "c": 8.033}, "sites": [["Cd", "8c", 0.1357, 0.1504, 0.1057], ["Te", "8c", 0.2384, 0.611, 0.4313]], "relaxed_in": "r²SCAN+rVV10", "starting_structure": "a calculated one from the Alexandria database"}, "ground_state": {"method": "r²SCAN+rVV10", "program": "dft", "energy_above_hull_meV_per_atom": 53, "magnetic_order": "none"}, "notes_on_the_results": {"notes": ["Every transition is moved up by 0.36 eV, which makes the least direct gap 1.67 eV, as in HSE06. That is also its band gap.", "The transition across r²SCAN+rVV10's least direct gap, at Γ, is allowed: its Kane energy 2|p|²/m is 3.46 eV, as a mean over polarisations (10 along a, 0.00 along b and 0.00 along c).", "Some polarisation reaches 1 per μm at 1.69 eV, and at 1.84 eV all of them do, a spread of 0.15 eV. By axis, it is first reached at 1.69 eV along a, 1.84 eV along b and 1.84 eV along c.", "Up to 9 eV, the mean ε₂, smoothed by 0.1 eV, has peaks of 12 at 4.5 eV and 9.0 at 6.1 eV.", "Light of 589 nm lies above the direct gap, so the index there is the real part of a complex one, which we haven't tested and which can change fast with the wavelength. The mean index rises by 0.1298 from 656 to 486 nm, for an Abbe number of 15.8, which doesn't count, since the crystal absorbs at or near those wavelengths.", "Sunlight (AM1.5G) offers 23.5 mA/cm² above the band gap of 1.67 eV, of which a film 500 nm thick on a mirror, with no reflection at its front, absorbs 20.4. With only the radiative loss of a perfect absorber with that gap, a film's efficiency would be 25.6%.", "Spin–orbit coupling, which is left out, narrows the least direct gap by 0.26 eV, and may move the onsets by as much. The absorption at 589 nm could then be much stronger.", "The remaining notes are on the crystal's structure and ground state.", "The crystal's relaxation moved far from the starting structure.", "The crystal lies 53 meV per atom above another structure of this formula, a measured one (COD 9008840) in space group F-43m.", "The ground state's band edges weren't searched for again with spin–orbit coupling, so its gap with that may be too wide."]}, "run_times": {"this_property": ["HSE06 single point with band energies (16 atoms, 36 k-points, bands at 2 k-points): 43 s on 32 vCPUs (AMD EPYC).", "r²SCAN+rVV10 single point with independent-particle optics (16 atoms, 36 k-points, 18-point k-mesh for the optics, 240 bands, k·p interpolation between the k-points): 3.7 min on 4 vCPUs (AMD EPYC).", "r²SCAN+rVV10 single point with independent-particle optics (16 atoms, 36 k-points, 1 k-point for the optics, 27 empty bands): 65 s on 4 vCPUs (AMD EPYC).", "Together these used 42 vCPU-minutes."]}}